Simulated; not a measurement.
{"formula": "HfP2O7", "space_group": "Pa-3", "property": "infrared spectrum", "method": {"name": "r²SCAN, from the harmonic vibrations at Γ and the Born charges", "program": "dft", "known_error": "In our tests of r²SCAN on 200 measured infrared and Raman lines of 41 crystals, half of the frequencies were within 1.6% and nine in ten within 7%, soft ones worst, but no intensity was compared with a measurement."}, "notes": ["By symmetry, the optical modes are 4Ag + 4Eg + 12Tg, seen in Raman spectra alone; 17Tu, seen in infrared spectra alone; and 6Au + 6Eu, seen in neither.", "Only a few kinds of bond are examined in naming a mode's motion, so it may also stretch others.", "An imaginary frequency means that in r²SCAN the crystal would distort along that vibration.", "The lines are at their harmonic, transverse frequencies, and a negative one is imaginary. Stability away from Γ wasn't calculated. Intensities are areas, averaged over directions and for a mole of the formula as it's written. A relative one has the largest as 100, and is null where symmetry forbids the line. Only the main shares of the kinetic energy are given.", "The values leave out spin–orbit coupling.", "The remaining notes are on the crystal's structure and ground state.", "The gap in r²SCAN is typically 20 to 30% too narrow, by our tests."], "caution": "The crystal's structure or ground state is in some doubt; see the notes after the results.", "structure": {"cell": {"a": 8.427}, "sites": [["Hf", "4a", 0, 0, 0], ["P", "8c", 0.3922, 0.3922, 0.3922], ["O", "4b", 0.5, 0.5, 0.5], ["O", "24d", 0.0572, 0.7228, 0.4205]], "relaxed_in": "r²SCAN", "starting_structure": "a calculated one from the Materials Cloud three-dimensional crystals database, as copied in the data set Massive Atomic Diversity"}, "values": {"infrared_active_lines": 17, "strongest_line_cm-1": null, "as_calculated_for_the_unstable_structure": {"strongest_line_cm-1": 1108, "its_intensity_km_per_mol": 7485, "total_intensity_km_per_mol": 12207, "highest_polar_longitudinal_frequency_cm-1": 1283, "lines": [{"frequency_cm-1": -43, "symmetry": "Eu", "relative_intensity": null, "raman_active": false, "kinetic_energy": "O 77%, Hf 20%", "motion": "bends P₂O₇ groups"}, {"frequency_cm-1": -32, "symmetry": "Tu", "relative_intensity": 0, "raman_active": false, "kinetic_energy": "O 82%", "motion": "bends P₂O₇ groups"}, {"frequency_cm-1": 36, "symmetry": "Tu", "relative_intensity": 0, "raman_active": false, "kinetic_energy": "O 87%", "motion": "bends P₂O₇ groups"}, {"frequency_cm-1": 62, "symmetry": "Au", "relative_intensity": null, "raman_active": false, "kinetic_energy": "O 46%, Hf 36%, P 18%"}, {"frequency_cm-1": 87, "symmetry": "Tu", "relative_intensity": 0, "raman_active": false, "kinetic_energy": "O 48%, Hf 39%"}, {"frequency_cm-1": 98, "symmetry": "Tg", "relative_intensity": null, "raman_active": true, "kinetic_energy": "O 99%", "motion": "turns P₂O₇ groups"}, {"frequency_cm-1": 109, "symmetry": "Eu", "relative_intensity": null, "raman_active": false, "kinetic_energy": "Hf 50%, O 40%"}, {"frequency_cm-1": 123, "symmetry": "Au", "relative_intensity": null, "raman_active": false, "kinetic_energy": "O 77%, P 16%"}, {"frequency_cm-1": 137, "symmetry": "Tu", "relative_intensity": 0, "raman_active": false, "kinetic_energy": "Hf 44%, O 35%, P 20%"}, {"frequency_cm-1": 168, "symmetry": "Tu", "relative_intensity": 0, "raman_active": false, "kinetic_energy": "O 87%", "motion": "bends P₂O₇ groups"}, {"frequency_cm-1": 197, "symmetry": "Tg", "relative_intensity": null, "raman_active": true, "kinetic_energy": "O 92%", "motion": "turns P₂O₇ groups"}, {"frequency_cm-1": 198, "symmetry": "Tu", "relative_intensity": 1, "raman_active": false, "kinetic_energy": "Hf 67%, O 30%"}, {"frequency_cm-1": 212, "symmetry": "Ag", "relative_intensity": null, "raman_active": true, "kinetic_energy": "O 99%", "motion": "turns P₂O₇ groups"}, {"frequency_cm-1": 229, "symmetry": "Au", "relative_intensity": null, "raman_active": false, "kinetic_energy": "Hf 54%, O 46%"}, {"frequency_cm-1": 239, "symmetry": "Tu", "relative_intensity": 19, "raman_active": false, "kinetic_energy": "O 57%, Hf 35%"}, {"frequency_cm-1": 242, "symmetry": "Eu", "relative_intensity": null, "raman_active": false, "kinetic_energy": "O 63%, Hf 26%", "motion": "shifts P₂O₇ groups"}, {"frequency_cm-1": 248, "symmetry": "Eg", "relative_intensity": null, "raman_active": true, "kinetic_energy": "O 85%", "motion": "turns P₂O₇ groups"}, {"frequency_cm-1": 254, "symmetry": "Tg", "relative_intensity": null, "raman_active": true, "kinetic_energy": "O 90%", "motion": "turns P₂O₇ groups"}, {"frequency_cm-1": 258, "symmetry": "Tu", "relative_intensity": 2, "raman_active": false, "kinetic_energy": "O 67%, Hf 17%, P 16%", "motion": "shifts P₂O₇ groups"}, {"frequency_cm-1": 298, "symmetry": "Tg", "relative_intensity": null, "raman_active": true, "kinetic_energy": "O 91%", "motion": "bends P₂O₇ groups"}, {"frequency_cm-1": 304, "symmetry": "Ag", "relative_intensity": null, "raman_active": true, "kinetic_energy": "O 90%", "motion": "bends P₂O₇ groups"}, {"frequency_cm-1": 314, "symmetry": "Eg", "relative_intensity": null, "raman_active": true, "kinetic_energy": "O 97%", "motion": "bends P₂O₇ groups"}, {"frequency_cm-1": 357, "symmetry": "Tg", "relative_intensity": null, "raman_active": true, "kinetic_energy": "O 87%", "motion": "bends P₂O₇ groups"}, {"frequency_cm-1": 364, "symmetry": "Tg", "relative_intensity": null, "raman_active": true, "kinetic_energy": "O 90%", "motion": "bends P₂O₇ groups"}, {"frequency_cm-1": 378, "symmetry": "Tu", "relative_intensity": 0, "raman_active": false, "kinetic_energy": "O 100%", "motion": "bends P₂O₇ groups"}, {"frequency_cm-1": 387, "symmetry": "Tu", "relative_intensity": 0, "raman_active": false, "kinetic_energy": "O 99%", "motion": "bends P₂O₇ groups"}, {"frequency_cm-1": 392, "symmetry": "Eu", "relative_intensity": null, "raman_active": false, "kinetic_energy": "O 99%", "motion": "bends P₂O₇ groups"}, {"frequency_cm-1": 515, "symmetry": "Au", "relative_intensity": null, "raman_active": false, "kinetic_energy": "O 49%, P 48%", "motion": "bends P₂O₇ groups"}, {"frequency_cm-1": 523, "symmetry": "Tu", "relative_intensity": 10, "raman_active": false, "kinetic_energy": "O 50%, P 47%", "motion": "bends P₂O₇ groups"}, {"frequency_cm-1": 556, "symmetry": "Eg", "relative_intensity": null, "raman_active": true, "kinetic_energy": "O 54%, P 46%", "motion": "bends P₂O₇ groups"}, {"frequency_cm-1": 562, "symmetry": "Tg", "relative_intensity": null, "raman_active": true, "kinetic_energy": "O 57%, P 43%", "motion": "bends P₂O₇ groups"}, {"frequency_cm-1": 565, "symmetry": "Tg", "relative_intensity": null, "raman_active": true, "kinetic_energy": "O 52%, P 48%", "motion": "bends P₂O₇ groups"}, {"frequency_cm-1": 567, "symmetry": "Tu", "relative_intensity": 0, "raman_active": false, "kinetic_energy": "O 59%, P 37%", "motion": "bends P₂O₇ groups"}, {"frequency_cm-1": 575, "symmetry": "Eu", "relative_intensity": null, "raman_active": false, "kinetic_energy": "O 62%, P 34%", "motion": "bends P₂O₇ groups"}, {"frequency_cm-1": 588, "symmetry": "Tu", "relative_intensity": 0, "raman_active": false, "kinetic_energy": "O 64%, P 32%", "motion": "bends P₂O₇ groups"}, {"frequency_cm-1": 716, "symmetry": "Ag", "relative_intensity": null, "raman_active": true, "kinetic_energy": "P 78%, O 22%", "motion": "stretches P–O symmetrically"}, {"frequency_cm-1": 726, "symmetry": "Tg", "relative_intensity": null, "raman_active": true, "kinetic_energy": "P 74%, O 26%", "motion": "stretches P–O symmetrically"}, {"frequency_cm-1": 1001, "symmetry": "Tu", "relative_intensity": 24, "raman_active": false, "kinetic_energy": "O 85%", "motion": "stretches P–O"}, {"frequency_cm-1": 1005, "symmetry": "Au", "relative_intensity": null, "raman_active": false, "kinetic_energy": "O 86%", "motion": "stretches P–O"}, {"frequency_cm-1": 1108, "symmetry": "Tu", "relative_intensity": 100, "raman_active": false, "kinetic_energy": "O 61%, P 39%", "motion": "stretches P–O antisymmetrically"}, {"frequency_cm-1": 1109, "symmetry": "Eg", "relative_intensity": null, "raman_active": true, "kinetic_energy": "O 64%, P 36%", "motion": "stretches P–O antisymmetrically"}, {"frequency_cm-1": 1110, "symmetry": "Eu", "relative_intensity": null, "raman_active": false, "kinetic_energy": "O 60%, P 40%", "motion": "stretches P–O antisymmetrically"}, {"frequency_cm-1": 1111, "symmetry": "Tg", "relative_intensity": null, "raman_active": true, "kinetic_energy": "O 63%, P 37%", "motion": "stretches P–O antisymmetrically"}, {"frequency_cm-1": 1116, "symmetry": "Tu", "relative_intensity": 2, "raman_active": false, "kinetic_energy": "O 60%, P 40%", "motion": "stretches P–O antisymmetrically"}, {"frequency_cm-1": 1154, "symmetry": "Tg", "relative_intensity": null, "raman_active": true, "kinetic_energy": "O 87%", "motion": "stretches P–O symmetrically"}, {"frequency_cm-1": 1175, "symmetry": "Au", "relative_intensity": null, "raman_active": false, "kinetic_energy": "O 97%", "motion": "stretches P–O antisymmetrically"}, {"frequency_cm-1": 1180, "symmetry": "Tu", "relative_intensity": 3, "raman_active": false, "kinetic_energy": "O 96%", "motion": "stretches P–O antisymmetrically"}, {"frequency_cm-1": 1184, "symmetry": "Ag", "relative_intensity": null, "raman_active": true, "kinetic_energy": "O 89%", "motion": "stretches P–O symmetrically"}, {"frequency_cm-1": 1294, "symmetry": "Tg", "relative_intensity": null, "raman_active": true, "kinetic_energy": "O 67%, P 33%", "motion": "stretches P–O antisymmetrically"}]}}, "ground_state": {"method": "r²SCAN", "program": "dft", "energy_above_hull_meV_per_atom": 18, "magnetic_order": "none"}, "notes_on_the_results": {"notes": ["No line or strength counts as a value, since the structure is unstable.", "The Born charges, as means over directions and each element's atoms, are 5.70 for Hf, 4.40 for P and −2.07 for O. A line's dipole needn't follow from the mean Born charges, since their principal values run from −4.14 to −1.01 for O.", "The remaining notes are on the crystal's structure and ground state.", "The crystal lies 18 meV per atom above another structure of this formula, one from the Materials Project in space group P2_1/c."]}, "run_times": {"this_property": ["r²SCAN DFPT Γ-point phonons, permittivity and Born charges with their ground state (40 atoms, 3×3×3 k-mesh, further k-points of its own for the field's response): 88 s on 16 vCPUs (AMD EPYC)."]}}